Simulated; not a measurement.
{"formula": "BaGaBi", "space_group": "P3m1", "property": "relaxed structure and formation energy", "method": {"name": "r²SCAN+rVV10", "program": "our DFT code"}, "notes": ["A learned potential took the relaxation's first steps, and DFT finished it. No distortion of lower symmetry was looked for, except any that an order of spins or orbitals brings, so the crystal may be unstable against one.", "The hull is built from a list of measured and predicted phases of these elements, in the same method. Most of those were relaxed by a learned potential and then loosely by DFT, which in a few left the potential's cell as it was.", "Without spin–orbit coupling, which lowers free atoms of Tl, Pb, Bi and Po, the cohesive energy is too high.", "The formation energy is relative to bcc Ba, α-Ga and rhombohedral Bi.", "Our list of phases has no other structure of this formula, so none was compared.", "Without spin–orbit coupling, the gap in r²SCAN+rVV10 of a compound of Pb, Bi or Po can be far wider than the real one, as it is in PbTe and Bi₂Te₃.", "With spin–orbit coupling a gap in r²SCAN+rVV10 is usually too narrow, so it needn't be nearer the real one than the gap without."], "caution": "Some of these results are doubtful; see the notes after them.", "structure": {"cell": {"a": 4.673, "c": 5.29}, "sites": [["Ba", "1a", 0, 0, 0], ["Ga", "1b", "1/3", "2/3", 0.3515], ["Bi", "1c", "2/3", "1/3", 0.558]], "relaxed_in": "r²SCAN+rVV10", "before_relaxation": {"source": "a calculated one from the Alexandria database", "space_group": "P3m1", "cell": {"a": 4.768, "c": 5.319}, "sites": [["Ba", "1a", 0, 0, 0], ["Ga", "1b", "1/3", "2/3", 0.3525], ["Bi", "1c", "2/3", "1/3", 0.5619]]}}, "values": {"formation_energy_eV_per_atom": -0.744, "energy_above_hull_meV_per_atom": 59, "cohesive_energy_eV_per_atom": 3.35, "band_gap_eV": 0.31, "gap_is_direct": false, "least_direct_gap_eV": 0.63, "density_g_per_cm3": 6.91, "volume_Å3_per_atom": 33.35, "magnetic_order": "none", "formation_energy_with_spin_orbit_eV_per_atom": -0.727, "band_gap_with_spin_orbit_eV": 0.0, "states_at_fermi_level_with_spin_orbit_per_eV_per_atom": 0.012, "dimensions_of_bonding": 3, "is_polar": true, "nearest_neighbours_Å": {"Ga–Bi": 2.91, "Ba–Ga": 3.28}, "neighbours": {"Ba": "3 Ga at 3.28 Å and 3 Bi at 3.57 Å [3 more Bi at 4.00 Å]", "Ga": "3 Bi at 2.91 Å and 3 Ba at 3.28 Å", "Bi": "3 Ga at 2.91 Å and 3 Ba at 3.57 Å [3 more Ba at 4.00 Å]"}, "lowest_mixture_of_other_formulas": [{"formula": "Ba2Bi3", "space_group": "Immm", "share_of_atoms": 0.37, "formation_energy_eV_per_atom": -0.952, "structure_is_from": "the Materials Project"}, {"formula": "BaGa4", "space_group": "I4/mmm", "share_of_atoms": 0.37, "formation_energy_eV_per_atom": -0.527, "structure_is_from": "the Materials Project"}, {"formula": "Ba3GaBi3", "space_group": "Cmce", "share_of_atoms": 0.259, "formation_energy_eV_per_atom": -0.986, "structure_is_by_analogy": true}], "energy_above_that_mixture_meV_per_atom": 59}, "notes_on_the_results": {"notes": ["The values with spin–orbit coupling rest on a further run, with no atom moved. All the others leave it out. In our tests on six compounds, our DFT code and VASP differed by 0.01 eV per atom on average in the coupling's effect on the formation energy. The states at the Fermi level that it has with the coupling are averaged over about 0.1 eV, and the mesh of k-points doesn't resolve so few. The states vary steeply with energy near the Fermi level, so their average can be far from the density at that level itself.", "With a gap as narrow as this crystal's, r²SCAN+rVV10 can put the wrong valley lowest, as it does in Ge.", "No moments survive from a start with parallel spins.", "The band gap is indirect, from a point near k = (0.14, 0.02, 0.3) to Γ. The least direct gap lies at a point near k = (0.08, 0.06, 0.45). Here k is in the reciprocal axes of the conventional cell.", "With spin–orbit coupling any gap is at most 0.03 eV."], "on_the_method": {"known_error": "On compounds with a large volume per atom in our tests, it missed measured formation enthalpies by 0.06 eV per atom and volumes by 1.7% on average. Its competing phases and elements may have used any of our builds. Put on one zero, their energies agreed within 0.13 meV per atom in nine of ten, but about one magnetic run in fifty ended in another state."}}, "run_times": {"relaxation_and_ground_state": ["The learned potential PET-MAD, first guess at the structure, which DFT may not use (3 atoms): 9 s on 4 vCPUs (AMD EPYC).", "Our DFT code, r²SCAN+rVV10 single point, 5 runs (3 atoms): from 6 s (135 k-points, light settings) to 10 s (5×5×5 k-mesh, spin-polarised) on 4 vCPUs (AMD EPYC), summing to 36 s.", "Our DFT code, r²SCAN+rVV10 relaxation (3 atoms, 180 k-points, 6 steps): 12 s on 4 vCPUs (AMD EPYC).", "Our DFT code, r²SCAN+rVV10 single point with band energies, 5 runs (3 atoms, 288 k-points): from 6 s (bands at 15 k-points) to 15 s (bands at 132 k-points) on 4 vCPUs (AMD EPYC), summing to 48 s.", "Our DFT code, r²SCAN+rVV10+SOC single point with band energies (3 atoms, 135 k-points, bands at 12 k-points): 11 s on 4 vCPUs (AMD EPYC).", "Our DFT code, r²SCAN+rVV10+SOC single point with density of states (3 atoms, 1,617 k-points): 48 s on 16 vCPUs (AMD EPYC).", "Together these used 21 vCPU-minutes."]}}